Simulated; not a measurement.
{"formula": "LuCo3B2", "space_group": "P6/mmm", "property": "optical response and colour of a metal", "method": {"name": "r²SCAN", "program": "dft", "known_error": "In our tests on 21 metals, its reflectance near 633 nm missed the measured one by 4 percentage points in the median, but by 19 to 28 in copper, TiN and AuAl₂, and in an earlier test by 38 in VN."}, "notes": ["The spectrum is that of independent particles, without local fields or spin–orbit coupling. The free electrons' damping isn't calculated, but taken as 0.1 eV. The transitions between bands are smeared by 0.1 eV, and their lifetimes, which would smooth peaks and dips, are left out.", "A reflectance is a flat surface's at normal incidence, and the colour is that of its mirror reflection in daylight. They and ε are means over polarisations. The film is free-standing and has that mean ε, and the sunlight is AM1.5G. The sphere is far smaller than the wavelength, and a value for a range is a mean over photon energy.", "These are the figures of the magnetic order that is given, and can change much with that order. The plasma energy and colour can be far off if the moments are false.", "The lowest plasmon is taken as the first energy at which ε₁ rises through zero with an ε₂ under 2, or under 5 if that zero is sharp. The strongest peak of energy loss can lie far higher. Over 8 eV ε₁ often grazes zero, so the plasmon can be many eV wide, and another zero could have counted. Its energy hasn't been tested against measurement.", "The remaining notes are on the crystal's structure and ground state.", "r²SCAN puts the magnetic metals Cr, Fe and Co too low in energy beside many of their compounds, so one that has been made can seem unstable, most of all where that element is among its competing phases.", "r²SCAN can give a metal moments that are too large, or that the real one lacks, and can choose the wrong order."], "structure": {"cell": {"a": 4.972, "c": 2.929}, "sites": [["Lu", "1a", 0, 0, 0], ["Co", "3g", 0.5, 0, 0.5], ["B", "2c", "1/3", "2/3", 0]], "relaxed_in": "r²SCAN", "starting_structure": "a measured one from the Crystallography Open Database"}, "values": {"unscreened_plasma_energy_of_free_electrons_eV": 3.51, "least_unscreened_plasma_energy_over_polarisations_eV": 2.67, "polarisation_of_plasmon_and_onset": "along c", "lowest_plasmon_eV": 13.9, "interband_onset_eV": null, "reflectance_percent": {"450 nm": 45, "550 nm": 49, "633 nm": 57, "650 nm": 58}, "permittivity_at_633_nm": {"ε1": -2.1, "ε2": 20}, "interband_ε2": {"0.5 eV": 45, "0.75 eV": 41, "1 eV": 35, "1.25 eV": 27, "1.5 eV": 28, "2 eV": 19, "3 eV": 13, "5 eV": 7.7}, "plasmonic_quality_−ε1/ε2_at_633_nm": 0.11, "colour_CIELAB": {"L*": 76, "a*": 4, "b*": 5, "C*": 7}, "sunlight_absorbed_by_an_opaque_piece_percent": 44, "daylight_through_a_10_nm_film_percent": 28, "width_of_hyperbolic_range_eV": 0.0, "absorption_of_a_small_sphere_in_water_um2_per_um3": {"400 to 700 nm": 16, "700 to 1350 nm": 4.7}, "mean_interband_ε2_from_800_to_2500_nm": 35}, "ground_state": {"method": "r²SCAN", "program": "dft", "energy_above_hull_meV_per_atom": 7, "magnetic_order": "ferrimagnetic", "kind_of_order_is_decided_in_this_method": false}, "notes_on_the_results": {"notes": ["The free electrons' plasma energy is 3.51 eV (2.7 across c and 4.7 along c). The plasmon is given for light polarised along c, where the crystal conducts best. That polarisation's ε₁ first rises through zero at 1.35 eV, but with an ε₂ of 29 that is too damped to count as a plasmon. The lowest zero that is sharp, or has little loss, is the plasmon at 13.90 eV.", "Up to 8 eV, the mean ε₂ of the transitions between bands has a local peak of 10 at 5.4 eV. For light polarised along c, the ε₂ of the transitions between bands is already over 1 at 0.3 eV, the lowest energy that is looked at, so no onset is given. A clear window, in which it stays under 1 just above the plasmon, is looked for only where the plasmon lies under 5 eV.", "At 633 nm, by axis, ε is 1.1 + 22i across c and −8.5 + 15i along c. Depending on the polarisation, it reflects 54% across c and 63% along c, a contrast of 9 points.", "The absorption of a small sphere of it in water has no strong, clear peak between 0.5 and 5 eV, but rises to 41 μm² per μm³ by 5 eV. The sphere's plasmon needs ε₁ near −3.5 and a small ε₂.", "From 5.82 eV to 8 eV, the highest that is looked at, ε₁ is negative for one polarisation and positive for another, and that is the widest of several such stretches. But to count as hyperbolic it has to be larger in size than ε₂ in both, and no such range is 0.05 eV wide. Within that stretch it comes nearest at 7.68 eV, where ε is 1.5 + 5.6i across c and −1.8 + 5.8i along c."]}, "run_times": {"this_property": ["r²SCAN single point with independent-particle optics (6 atoms, 1,700 k-points, 42 empty bands, spin-polarised): 5.8 min on 16 vCPUs (AMD EPYC)."]}}